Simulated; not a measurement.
{"formula": "FeNi3Pd", "space_group": "P-1", "property": "relaxed structure and formation energy", "method": {"name": "r²SCAN", "program": "dft", "known_error": "On magnetic metals in our tests, it missed measured formation enthalpies by 0.08 eV per atom and volumes by 2% on average. Its competing phases and elements may have used any of our builds. Put on one zero, their energies agreed within 0.13 meV per atom in nine of ten, but about one magnetic run in fifty ended in another state."}, "notes": ["A learned potential took the relaxation's first steps, and DFT finished it. No distortion of lower symmetry was looked for, except any that an order of spins or orbitals brings, so the crystal may be unstable against one.", "The hull is built from a list of measured and predicted phases of these elements, in the same method. Most of those were relaxed by a learned potential and then loosely by DFT, which in a few left the potential's cell as it was.", "In our tests the cohesive energies of 22 transition metals missed by 0.4 eV per atom on average, and a compound carries its elements' errors in proportion.", "The states at the Fermi level are averaged over about 0.1 eV.", "A label such as Ni1 counts that element's sites, in the structure's order.", "The formation energy is relative to ferromagnetic bcc Fe, ferromagnetic fcc Ni and fcc Pd (ferromagnetic in r²SCAN, unlike the real metal; the moments lower that metal by about 10 meV per Pd atom).", "Our list of phases has no other structure of this formula, so none was compared.", "r²SCAN puts the magnetic metals Cr, Fe and Co too low in energy beside many of their compounds, so one that has been made can seem unstable, most of all where that element is among its competing phases. In our tests, the formation energies of CoSb, Co₂P, Zr₂Co, HfCo₂, FeGe, FeSi and Cr₃Si lay about 0.1 to 0.2 eV per atom above measured ones, but those of Pt's alloys with Cr or Fe (CrPt₃, FePt, FePt₃ and Fe₃Pt) lay about as far below.", "r²SCAN can give a metal moments that are too large, or that the real one lacks, and can choose the wrong order."], "structure": {"cell": {"a": 4.411, "b": 5.165, "c": 5.653, "alpha": 76.83, "beta": 75.74, "gamma": 73.37}, "sites": [["Fe", "2i", 0.2189, 0.2931, 0.587], ["Ni", "2i", 0.199, 0.7982, 0.5913], ["Ni", "2i", 0.4038, 0.5944, 0.2103], ["Ni", "2i", 0.4064, 0.0942, 0.2101], ["Pd", "1a", 0, 0, 0], ["Pd", "1c", 0, 0.5, 0]], "relaxed_in": "r²SCAN", "before_relaxation": {"source": "a calculated one from the Alexandria database", "space_group": "P-1", "cell": {"a": 4.448, "b": 5.224, "c": 5.697, "alpha": 76.78, "beta": 75.73, "gamma": 73.18}, "sites": [["Fe", "2i", 0.2161, 0.2944, 0.5864], ["Ni", "2i", 0.2, 0.798, 0.5906], ["Ni", "2i", 0.4034, 0.5944, 0.211], ["Ni", "2i", 0.4061, 0.094, 0.2114], ["Pd", "1a", 0, 0, 0], ["Pd", "1c", 0, 0.5, 0]]}}, "values": {"formation_energy_eV_per_atom": -0.046, "energy_above_hull_meV_per_atom": 73, "cohesive_energy_eV_per_atom": 4.59, "band_gap_eV": 0.0, "states_at_fermi_level_per_eV_per_atom": 0.67, "unenhanced_sommerfeld_coefficient_mJ_per_K2_per_mol_of_atoms": 1.58, "density_g_per_cm3": 9.53, "volume_Å3_per_atom": 11.79, "magnetic_order": "ferromagnetic", "kind_of_order_is_decided_in_this_method": true, "net_moment_μB_per_formula_unit": 5.58, "dimensions_of_bonding": 3, "is_polar": false, "nearest_neighbours_Å": {"Fe–Ni": 2.43, "Ni–Pd": 2.55}, "neighbours": {"Fe": "9 Ni at 2.43 to 2.65 Å, 2 Pd at 2.61 and 2.64 Å and 1 Fe at 2.62 Å [cuboctahedron]", "Ni1": "4 Fe at 2.47 to 2.59 Å, 6 Ni at 2.47 to 2.58 Å and 2 Pd at 2.58 and 2.60 Å [cuboctahedron]", "Ni2": "3 Fe (1 at 2.45, 1 at 2.49 and 1 at 2.65 Å), 6 Ni at 2.47 to 2.64 Å and 3 Pd (1 at 2.56, 1 at 2.57 and 1 at 2.60 Å) [cuboctahedron]", "Ni3": "2 Fe at 2.43 and 2.46 Å, 7 Ni at 2.48 to 2.64 Å and 3 Pd (1 at 2.55, 1 at 2.58 and 1 at 2.60 Å) [cuboctahedron]", "Pd1": "8 Ni (2 at 2.55, 2 at 2.58 and 4 at 2.60 Å), 2 Pd at 2.58 Å and 2 Fe at 2.61 Å [cuboctahedron]", "Pd2": "8 Ni at 2.56 to 2.60 Å, 2 Pd at 2.58 Å and 2 Fe at 2.64 Å [cuboctahedron]"}, "lowest_mixture_of_other_formulas": [{"formula": "FeNi3", "space_group": "Pm-3m", "share_of_atoms": 0.52, "formation_energy_eV_per_atom": -0.13, "structure_is_from": "the Materials Project"}, {"formula": "FeNiPd4", "space_group": "Cmmm", "share_of_atoms": 0.3, "formation_energy_eV_per_atom": -0.137, "structure_is_by_analogy": true}, {"formula": "FeNi8", "space_group": "I4/mmm", "share_of_atoms": 0.18, "formation_energy_eV_per_atom": -0.06, "structure_is_from": "Alexandria"}], "energy_above_that_mixture_meV_per_atom": 73}, "run_times": {"relaxation_and_ground_state": ["The learned potential PET-OMat, first guess at the structure, which DFT may not use (10 atoms): 9 s on 4 vCPUs (Intel Xeon).", "r²SCAN single point (10 atoms, 80 k-points, spin-polarised): 27 s on 4 vCPUs (AMD EPYC).", "r²SCAN single point, 26 runs: from 8 s (10 atoms, 288 k-points, light settings) to 85 s (20 atoms, 352 k-points, spin-polarised) on 16 vCPUs, summing to 16 min.", "r²SCAN relaxation, 4 runs (spin-polarised): from 34 s (10 atoms, 324 k-points, 5 steps) to 70 s (20 atoms, 189 k-points, 5 steps) on 16 vCPUs (AMD EPYC), summing to 3.3 min.", "r²SCAN single point with band energies, 3 runs (10 atoms, 704 k-points, spin-polarised): from 49 s (bands at 312 k-points) to 66 s (bands at 311 k-points) on 16 vCPUs, summing to 2.7 min.", "Together these used 6.0 vCPU-hours."]}}